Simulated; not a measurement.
{"formula": "CaLa2Ru", "space_group": "P2_1/m", "property": "electric field gradients and quadrupole couplings", "method": {"name": "r²SCAN", "program": "dft", "known_error": "In our tests on 74 crystals, 83 quadrupole couplings of various elements lay typically 10% from the measured ones, and within 25% four times in five, though small ones can be far off."}, "notes": ["The gradients are for atoms at rest. Vzz is the tensor's principal value of largest size. A coupling is the size of eQVzz/h, for the isotope's tabulated quadrupole moment Q (Stone, IAEA, INDC(NDS)-0833, 2021). A site's number counts its element's sites in the structure's order."], "caution": "Some of these results are doubtful; see the notes after them.", "values": {"sites": {"Ca": {"Vzz_1e21_V_per_m2": 0.69, "asymmetry": 0.88, "isotope": "43Ca", "quadrupole_coupling_size_MHz": 0.684, "highest_NQR_line_MHz": 0.134}, "La1": {"Vzz_1e21_V_per_m2": 3.0, "asymmetry": 0.31, "Vzz_axis": "at 55° to its shortest bond (to Ru)", "isotope": "139La", "quadrupole_coupling_size_MHz": 14.9, "highest_NQR_line_MHz": 3.17}, "La2": {"Vzz_1e21_V_per_m2": -2.32, "asymmetry": 0.06, "Vzz_axis": "at 68° to its shortest bond (to Ru)", "isotope": "139La", "quadrupole_coupling_size_MHz": 11.5, "highest_NQR_line_MHz": 2.47}, "Ru": {"Vzz_1e21_V_per_m2": -9.18, "asymmetry": 0.68, "isotope": "101Ru", "quadrupole_coupling_size_MHz": 102, "highest_NQR_line_MHz": 28.5}}}, "structure": {"cell": {"a": 6.423, "b": 4.208, "c": 10.256, "beta": 98.98}, "sites": [["Ca", "2e", 0.2446, 0.25, 0.4754], ["La", "2e", 0.6536, 0.25, 0.1889], ["La", "2e", 0.8443, 0.25, 0.8662], ["Ru", "2e", 0.3185, 0.25, 0.9801]], "relaxed_in": "r²SCAN", "starting_structure": "a calculated one from the Alexandria database"}, "ground_state": {"method": "r²SCAN", "program": "dft", "energy_above_hull_meV_per_atom": 39, "magnetic_order": "none"}, "notes_on_the_results": {"notes": ["At Ca and Ru, a coarser mesh of k-points may change the gradient by up to a quarter, or by 0.04 × 10²¹ V/m² where it is small.", "Where the asymmetry is near 1, Vzz's sign and axis say little.", "The remaining notes are on the crystal's structure and ground state.", "Another structure of this formula, one from Alexandria in space group C2/m, lies 6 meV per atom below the crystal.", "No moments are counted, by the atomic spheres and the net moment, but the run that gives the ground state's energy is spin-polarised, which the real crystal may not be. Its spin density's absolute value adds up to 0.16 μB per atom. Other results here may be for a state without spin."]}, "run_times": {"this_property": ["r²SCAN single point with electric field gradients, 2 runs (8 atoms): 24 s (720 k-points) and 28 s (1,560 k-points) on 16 vCPUs."]}}